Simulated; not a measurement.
{"formula": "SrCaMgAg", "space_group": "F-43m", "property": "orbital make-up of the electronic states", "method": {"name": "r²SCAN, with Löwdin's projections of the states", "program": "our DFT code", "known_error": "In our tests on 61 crystals, our DFT code and VASP agreed within 0.05 eV on a centre and 1 point on a share nine times in ten, but another choice of orbitals often changes a share by 10 to 60% of itself, and typically moves a centre by 0.1 eV, or by 0.3 for an early metal's d and 0.7 for a metal's p."}, "notes": ["Our DFT code projects the states on free atoms' orbitals, made orthogonal by Löwdin's method, and our own script averages over energy, so counts and shares are approximate.", "A shell's centre is the mean energy of the middle 80% of its filled states, over all its element's atoms, and its marks are the means around their 10% and 90% points. Its count includes its share of the bonds, so a formally empty shell has one too.", "Energies are from the Fermi level, and states are counted down to −12 eV. A shell may have gaps between its marks, so its centre is a mean and needn't be a level. Weight in a distant band can pull a mark far out, and the centre too.", "Densities of states are of both spins, and are converged to about 5%, except beside narrow peaks and in dips. Those at the Fermi level are averaged over about 0.1 eV, so beside a steep edge they take in its tail.", "The empty d shells of Sr and Ca are projected on for the shares, and not for the counts.", "The d shells of Sr and Ca are wide enough to take in part of the neighbours' states, so their weight at the Fermi level can be too high."], "caution": "Some of these results are doubtful; see the notes after them.", "values": {"filled_shells": {"Ag 4d": {"electrons_per_atom": 9.9, "centre_eV": -4.56, "lower_mark_eV": -4.6, "upper_mark_eV": -4.5}}, "states_at_the_fermi_level_per_eV_per_atom": 0.88, "mean_states_per_eV_per_atom_in_ranges_from_the_fermi_level": {"−1.5 to 0 eV": 0.49, "−0.3 to 0 eV": 0.98, "0 to 0.3 eV": 0.75, "0 to 1.5 eV": 0.64}, "shares_at_the_fermi_level_percent": {"Sr 4d": 35, "Ca 3d": 23, "Ag 4d": 1, "the rest": 40}, "states_at_the_fermi_level_per_eV_per_atom_of_its_element": {"Sr 4d": 1.23, "Ca 3d": 0.82, "Ag 4d": 0.038}}, "structure": {"cell": {"a": 7.871}, "sites": [["Sr", "4a", 0, 0, 0], ["Ca", "4b", 0.5, 0.5, 0.5], ["Mg", "4c", 0.25, 0.25, 0.25], ["Ag", "4d", 0.75, 0.75, 0.75]], "relaxed_in": "r²SCAN", "starting_structure": "a calculated one from the Alexandria database"}, "ground_state": {"method": "r²SCAN", "program": "our DFT code", "energy_above_hull_meV_per_atom": 118, "magnetic_order": "none"}, "notes_on_the_results": {"notes": ["Within 1.5 eV of the Fermi level the density of states, per eV and atom and averaged over about 0.1 eV, is highest (1.00) at −0.20 eV. Within 1.5 eV of the Fermi level it is lowest (0.27) at −1.30 eV.", "The rest of the states lies in shells that aren't named, such as most elements' outer s, or in no orbital, as between the atoms. At the Fermi level it is so large that the named shells are a poor description. Most metals' empty p shells aren't projected on, so their neighbours' counts and shares take in part of that weight."]}, "run_times": {"this_property": ["Our DFT code, r²SCAN single point with density of states, 2 runs (4 atoms, 8×8×8 k-mesh, 15×15×15 k-mesh for the density of states): 29 to 49 s each on 4 vCPUs (Intel Xeon).", "Of these, the runs added for the analysis of the shells (methods run: r²SCAN) used 1.9 vCPU-minutes.", "Of these, the runs added for the analysis of the Fermi level (methods run: r²SCAN) used 3.3 vCPU-minutes.", "A calculation may also rest on runs that weren't added for it."]}}